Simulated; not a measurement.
{"formula": "SrSiO3", "space_group": "P-1", "property": "Seebeck coefficient against doping and temperature", "of": {"carriers": "holes"}, "method": {"name": "Boltzmann equation at a constant relaxation time, on r²SCAN's bands with spin–orbit coupling", "program": "The DFT code and BoltzTraP2 26.3.1", "known_error": "In our only tests with gaps over 1 eV in r²SCAN, on three oxides and TiCoSb, whose gaps reach 2.2 eV, it fell short of all 14 measured coefficients, typically by a third. Our checks add no k-points between the lines that a note describes, so a value can occasionally be off by several times what they show, above all where many bands cross near an edge, as in a supercell."}, "notes": ["Each mass is that of one parabolic band with as many holes and the same conductivity or Seebeck coefficient.", "While one sign of carrier conducts, the coefficient depends on how the relaxation time changes with energy, and not on its length. The second set of values has scattering in proportion to the density of states, which in doped crystals missed measurements by more, nearly always falling short, and sometimes had the wrong sign.", "The highest power factor is sought among the dopings of 10¹⁷ to 10²¹ per cm³ that give the coefficient the carriers' own sign, and leave the Fermi level within 0.5 eV of the gap.", "Doping only moves the Fermi level in the static crystal's bands, which is crude at 10²¹ per cm³. Phonon drag and polarons are left out, and whether the crystal can be so doped or so heated isn't calculated.", "The remaining notes are on the crystal's structure and ground state.", "A real form can lie above another if it is made at high pressure or temperature. DFT can also misrank two forms, as r²SCAN puts rutile above anatase, and hcp Co above bcc.", "The gap in r²SCAN is typically 20 to 30% too narrow, by our tests."], "caution": "Some of these results are doubtful; see the notes after them.", "structure": {"cell": {"a": 6.944, "b": 6.957, "c": 9.705, "alpha": 69.54, "beta": 83.24, "gamma": 75.49}, "sites": [["Sr", "2i", 0.0789, 0.4124, 0.3373], ["Sr", "2i", 0.2402, 0.251, 0.9976], ["Sr", "2i", 0.4127, 0.7704, 0.349], ["Si", "2i", 0.0445, 0.0179, 0.7044], ["Si", "2i", 0.2691, 0.7698, 0.9786], ["Si", "2i", 0.3849, 0.6636, 0.7071], ["O", "2i", 0.0318, 0.7413, 0.3943], ["O", "2i", 0.1335, 0.6034, 0.0554], ["O", "2i", 0.1363, 0.1009, 0.2611], ["O", "2i", 0.1373, 0.9937, 0.862], ["O", "2i", 0.2342, 0.8939, 0.622], ["O", "2i", 0.2731, 0.4756, 0.7377], ["O", "2i", 0.3822, 0.8371, 0.0824], ["O", "2i", 0.4254, 0.3718, 0.4004], ["O", "2i", 0.4403, 0.6866, 0.8612]], "relaxed_in": "r²SCAN", "starting_structure": "a calculated one from the Materials Project"}, "values": {"net_doping_per_cm3": [1e+18, 1e+19, 1e+20, 1e+21], "seebeck_coefficient_microvolt_per_K": {"300 K": [693, 494, 296, 95], "600 K": [727, 528, 329, 122], "900 K": [751, 553, 354, 150]}, "seebeck_coefficient_with_scattering_by_density_of_states_microvolt_per_K": {"300 K": [678, 480, 281, 83], "600 K": [716, 518, 318, 111], "900 K": [738, 540, 341, 135]}, "seebeck_coefficient_by_axis_microvolt_per_K": {"best conducting": {"300 K": [694, 496, 297, 97], "600 K": [726, 528, 328, 119], "900 K": [746, 547, 348, 142]}, "second": {"300 K": [677, 478, 279, 71], "600 K": [741, 543, 345, 158], "900 K": [818, 620, 422, 240]}, "third": {"300 K": [665, 466, 269, 85], "600 K": [742, 543, 346, 161], "900 K": [827, 629, 432, 251]}}, "conductivity_over_relaxation_time_1e18_per_ohm_m_s": {"300 K": [0.0084, 0.084, 0.82, 7.0], "600 K": [0.0058, 0.057, 0.56, 4.7], "900 K": [0.0039, 0.039, 0.38, 3.2]}, "conductivity_over_relaxation_time_by_axis_1e18_per_ohm_m_s": {"best conducting": {"300 K": [0.023, 0.23, 2.3, 20], "600 K": [0.016, 0.16, 1.6, 13], "900 K": [0.011, 0.11, 1.1, 8.8]}, "second": {"300 K": [0.0013, 0.013, 0.13, 0.95], "600 K": [0.00084, 0.0084, 0.082, 0.67], "900 K": [0.00069, 0.0069, 0.068, 0.62]}, "third": {"300 K": [0.00036, 0.0036, 0.035, 0.24], "600 K": [0.00023, 0.0023, 0.022, 0.18], "900 K": [0.00019, 0.0019, 0.019, 0.17]}}, "fermi_level_below_the_valence_band_top_eV": {"300 K": [-0.16, -0.1, -0.04, 0.04], "600 K": [-0.36, -0.24, -0.12, 0.02], "900 K": [-0.58, -0.4, -0.22, -0.03]}, "conductivity_mass_in_electron_masses": {"300 K": [3.4, 3.4, 3.4, 4.0], "600 K": [4.9, 4.9, 5.0, 6.0], "900 K": [7.2, 7.2, 7.4, 8.8]}, "seebeck_mass_in_electron_masses": {"300 K": [4.7, 4.7, 4.6, 3.4], "600 K": [3.1, 3.0, 3.0, 2.3], "900 K": [2.5, 2.5, 2.4, 2.0]}, "highest_power_factor_over_relaxation_time_1e10_W_per_m_K2_s": {"300 K": 9.7, "600 K": 9.1, "900 K": 8.1}, "doping_at_that_power_factor_per_cm3": {"300 K": 4e+20, "600 K": 4e+20, "900 K": 6e+20}, "seebeck_coefficient_at_that_power_factor_microvolt_per_K": {"300 K": 186, "600 K": 200, "900 K": 202}, "gap_of_these_bands_eV": 5.15}, "ground_state": {"method": "r²SCAN", "program": "dft", "energy_above_hull_meV_per_atom": 16, "magnetic_order": "none"}, "notes_on_the_results": {"notes": ["The bands have a gap of 5.15 eV, against a gap of 5.15 eV without spin–orbit coupling.", "Within 0.3 eV of their top, the valence bands have maxima at Γ (one valley), at the zone-boundary point k = (0, 0.5, 0.5) (one valley, 0.22 eV lower) and at a point near k = (−0.28, 0.27, 0.31) (2 valleys, 0.28 eV lower). Here k is in the reciprocal axes of the conventional cell. Valleys with a barrier of under 15 meV between them count as one. Where two bands cross, the interpolation can make the crossing look like a valley.", "The sums count the calculated bands' states within 1.2 eV of the band edges, with BoltzTraP2's limit on the Fermi function's argument (fd._FD_XMAX) set to 60. For the second set, our script finds the mean squared velocity at each energy in bins of 0.005 meV, on up to eight randomly shifted k-meshes.", "BoltzTraP2 interpolated the bands from 506 k-points that symmetry leaves distinct, and misses further points near the edges by about 1 meV. The crystal's lattice planes lie up to 9.1 Å apart, so each k-point near a band edge was put on a line of 12 across the zone, at right angles to those planes. As a check, the sums were repeated with lines of half as many, and with a Fourier series that is smoother from one line to the next, each time with other random shifts. That changes the given tables of Seebeck coefficients and conductivities by 2% or less, with a coefficient's size taken as at least 86 μV/K and at most 500.", "The values without an axis are for grains of all orientations side by side. In so low a symmetry the axes are the conductivity's principal ones, which are found anew at each doping and temperature. It can conduct under 5% as well along the second and along the third as it does at best, so the coefficient there is of little use.", "The remaining notes are on the crystal's structure and ground state.", "The crystal lies 16 meV per atom above another structure of this formula, a measured one (COD 2006166) in space group C2/c."]}, "run_times": {"this_property": ["r²SCAN+SOC single point with band energies, 4 runs (30 atoms, 24 k-points): from 66 s (bands at 61 k-points) to 2.6 min (bands at 183 k-points) on 16 vCPUs, summing to 7.9 min.", "BoltzTraP2, band interpolation and Boltzmann transport, 3 runs (30 atoms, 19 bands): from 21 s to 26 s (both of those: 506 irreducible k-points) on 4 vCPUs (AMD EPYC), summing to 71 s.", "BoltzTraP2, band interpolation and search for valleys (30 atoms, 19 bands, 146 irreducible k-points): 2 s on 4 vCPUs (Intel Xeon).", "Together these used 2.2 vCPU-hours."]}}